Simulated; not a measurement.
{"material": "amorphous SiO₂/largely crystalline HfO₂ with an oxide layer of Sn", "family": "dipole layers between amorphous silica and largely crystalline hafnia", "design": {"dopant": "Sn", "codopant": null, "share": 50}, "added_cations_1e14_per_cm2": {"Sn": 7.26}, "method": "Learned potentials made this structure. NEP89 quenched the two films, and PET-MAD relaxed them, and then, with every mass set to 25 u, melted the middle of the stack at 5000 K, held it at 3200 K for 4.5 ps, cooled it to 1400 K in 9 ps and then to 100 K, and relaxed it. r²SCAN at 500 eV (PAW, Γ point, dipole correction) then relaxed it for up to 12 steps, towards 0.12 eV/Å. Atoms tagged 0 stayed where the potentials put them, and those tagged 2 moved as one body. The undoped stacks' and crystalline oxides' values were calculated beforehand in the DFT code, with the same PAW files. A threshold shift is the vacuum step of a blank, which is the same stack with a layer of HfO₂, less this stack's.", "check_against_measurements": "This method missed its check: for six elements, differences between mean shifts were 0.32 V off, where 0.25 was allowed and predicting no change gives 0.44. That supports a large change's direction, and not its size. The other quantities are unchecked. No measured shift was compared for Sn.", "limits": "There is no silicon channel, gate metal or fixed charge, and the layer was put at the interface by hand. The potentials have no explicit long-range electrostatics. PET-MAD's energies favour large dipoles more than r²SCAN's do, so it probably exaggerates differences between layers. The slab's free faces can set its gap. The melt's height is fixed by an assumed volume for each oxide, which the added thickness mostly repeats.", "note": "This is one small glass. Its step scatters from glass to glass by 0.6 to 1.2 V, depending on the layer, so only the mean of many is a prediction. A state's shares are as the DFT code divides it among the atoms, and another division would give other shares.", "zero_of_the_shifts": "The blank only adds HfO₂ to HfO₂, which should shift nothing, yet its vacuum step lies 0.26 ± 0.05 V from that of the stack with no layer, for an unknown cause. So the zero of these shifts is unsure by about that much, and those from the blank were mostly more negative than the measured ones. This layer's mean shift is negative from the blank and positive from the stack with no layer, so the calculation doesn't show which way it moves a threshold.", "threshold_shift_of_all_cells_V": {"mean": -0.005, "standard_error": 0.066, "cells": 121, "mean_from_the_stack_with_no_layer": 0.246}, "r2SCAN": {"vacuum_step_hafnia_less_silica_eV": -1.837, "slab_gap_eV": 2.79, "highest_filled_state_shares": {"O": 0.96, "Si": 0.03, "Hf": 0.0, "Sn": 0.01}, "lowest_empty_state_shares": {"O": 0.57, "Si": 0.01, "Hf": 0.08, "Sn": 0.33}, "threshold_shift_V": 0.455, "largest_force_left_eV_per_angstrom": 0.096, "dopants": {"Sn": {"effective_coordination_number": 4.8, "oxygen_bond_angstrom": 2.006, "share_of_its_oxygens_on_Si": 0.28, "share_of_its_oxygens_on_Hf": 0.72}}, "Si_O_Si_bridges": 43, "oxygens_on_one_Si": 10, "O_O_bonds": 0}, "structure_from_the_learned_potentials": {"cell_angstrom": [10.5, 10.5, 29.0], "elements": "O O O O O O O O Si O Si O O O Si O Si O O Si O Si O O Si Si Si O O O Si O O O Si O Si O O O Si O O O O O O O O Si Si Si Si O Si O O O O Si O O Si O Si O Si O O O Si Si Hf O O Hf Hf O O O O Hf O O O O O Hf O Hf O O O O Hf O O Hf O Hf O Hf O O O O O O Hf O O O O Hf Hf Hf O Hf O O Hf O O O Hf O Hf O O O Hf Hf O O Hf O Hf O O O Hf O Hf O Sn O Sn O O O O O O O O O Sn O O Sn Sn O Sn O Sn O Sn O", "tags": "001010101101101100101000000111100101010101101000101000101111001110101011212122221212212111121121211212122211222212112122112122122122112111121211111111111111111111111111", "positions_angstrom": [[5.346, 7.885, 5.338], [6.791, 5.822, 5.739], [1.679, 9.61, 13.479], [0.037, 2.566, 6.554], [8.696, 7.233, 10.924], [3.437, 4.273, 7.973], [0.267, 5.41, 11.627], [1.665, 0.792, 5.586], [5.913, 8.929, 13.43], [7.148, 1.952, 9.979], [1.586, 2.216, 6.348], [7.356, 4.669, 9.827], [3.219, 6.369, 11.089], [2.336, 8.826, 7.085], [8.054, 0.742, 9.353], [1.794, 1.093, 10.88], [7.77, 0.373, 6.187], [4.191, 5.452, 5.715], [7.848, 3.263, 12.071], [1.474, 7.513, 7.561], [5.66, 0.894, 16.165], [8.383, 5.905, 6.008], [7.542, 0.557, 7.783], [5.347, 9.317, 7.535], [9.937, 8.491, 5.798], [5.214, 8.133, 8.65], [2.143, 9.734, 5.724], [1.802, 8.666, 11.133], [6.112, 8.266, 14.973], [3.922, 8.399, 9.572], [3.073, 9.072, 14.059], [5.153, 6.782, 7.734], [8.458, 3.424, 7.874], [2.751, 3.32, 12.125], [2.932, 2.97, 8.788], [6.804, 8.386, 12.234], [5.375, 6.476, 6.137], [7.857, 9.857, 10.227], [8.534, 5.994, 7.634], [4.351, 8.96, 13.047], [9.028, 3.075, 6.376], [10.302, 10.388, 11.825], [9.964, 4.757, 9.406], [8.937, 9.77, 5.888], [10.412, 2.766, 11.297], [9.098, 7.178, 5.262], [3.725, 9.862, 5.283], [1.899, 6.135, 6.782], [9.68, 1.02, 9.556], [8.52, 4.809, 8.744], [7.515, 8.353, 10.746], [2.922, 4.879, 6.542], [5.168, 9.394, 5.906], [10.449, 7.977, 7.253], [0.732, 9.111, 12.259], [0.84, 8.941, 5.02], [6.452, 7.851, 9.642], [4.067, 1.086, 12.422], [10.374, 7.818, 12.731], [0.157, 1.199, 10.88], [6.382, 10.398, 5.473], [2.355, 1.893, 7.735], [2.677, 7.631, 10.272], [3.837, 2.215, 9.89], [6.927, 3.383, 10.761], [8.192, 1.866, 5.679], [3.139, 1.904, 11.374], [2.261, 3.598, 5.751], [1.668, 7.159, 9.102], [8.988, 4.465, 5.524], [0.407, 4.149, 10.557], [9.606, 6.493, 12.13], [3.939, 2.518, 23.555], [9.57, 6.108, 18.396], [2.65, 4.271, 23.925], [2.433, 6.657, 16.298], [1.273, 4.27, 22.456], [0.151, 9.52, 22.159], [7.931, 6.013, 21.965], [7.925, 9.515, 21.964], [10.042, 2.406, 18.642], [3.935, 9.518, 23.556], [5.889, 3.012, 14.144], [5.404, 6.019, 22.158], [5.09, 7.768, 23.976], [6.707, 4.357, 20.194], [2.677, 9.518, 21.973], [5.264, 4.668, 18.734], [1.487, 4.029, 20.321], [2.395, 10.221, 17.035], [3.512, 2.522, 15.107], [7.895, 7.767, 23.917], [6.544, 0.931, 20.192], [3.5, 0.8, 18.23], [1.272, 7.771, 22.457], [6.863, 5.86, 18.139], [2.644, 0.768, 23.927], [0.193, 9.788, 19.85], [1.207, 7.99, 20.305], [3.941, 6.018, 23.553], [2.194, 3.278, 18.076], [6.524, 4.269, 22.45], [0.081, 3.832, 16.606], [10.336, 7.771, 23.98], [5.091, 4.268, 23.978], [2.647, 7.771, 23.929], [4.662, 6.014, 16.67], [2.99, 8.28, 17.693], [9.184, 9.518, 23.548], [2.681, 6.022, 21.972], [0.153, 2.52, 22.159], [5.4, 9.52, 22.16], [9.23, 4.303, 20.042], [9.186, 2.519, 23.549], [8.397, 2.404, 19.854], [7.43, 9.575, 19.789], [5.087, 0.769, 23.98], [2.646, 2.408, 19.801], [7.894, 0.771, 23.913], [10.334, 0.769, 23.977], [4.72, 4.302, 15.286], [9.092, 8.534, 19.183], [7.897, 4.271, 23.926], [6.842, 7.717, 20.328], [6.517, 0.77, 22.448], [7.928, 2.527, 21.965], [5.565, 1.504, 18.167], [0.156, 6.021, 22.164], [10.338, 4.267, 23.979], [1.445, 0.78, 20.287], [1.27, 0.77, 22.455], [9.185, 6.017, 23.551], [8.846, 0.108, 16.287], [1.048, 1.201, 16.352], [6.52, 7.77, 22.447], [8.677, 5.769, 13.243], [0.323, 4.384, 18.648], [4.25, 6.077, 19.599], [4.589, 5.454, 13.664], [2.679, 2.516, 21.973], [8.032, 5.972, 19.811], [5.401, 2.52, 22.16], [9.348, 2.007, 16.69], [2.963, 7.643, 14.723], [9.85, 7.852, 17.406], [6.448, 9.924, 18.052], [6.542, 6.692, 16.308], [0.636, 9.527, 17.924], [4.577, 2.842, 19.549], [6.395, 10.434, 13.902], [6.782, 5.073, 15.271], [1.696, 5.936, 18.154], [8.008, 8.033, 16.576], [3.441, 10.182, 15.231], [2.617, 4.795, 15.574], [9.068, 0.441, 20.063], [7.045, 9.916, 16.053], [1.743, 3.732, 9.706], [7.573, 2.186, 18.003], [3.99, 4.834, 11.956], [4.869, 1.289, 14.26], [5.434, 3.796, 11.179], [1.862, 3.03, 16.138], [5.22, 3.368, 17.175], [2.681, 7.112, 19.389], [0.604, 7.404, 16.025], [7.788, 4.03, 13.851], [8.685, 2.785, 15.049]]}, "structure_after_r2SCAN": {"cell_angstrom": [10.5, 10.5, 29.0], "elements": "O O O O O O O O Si O Si O O O Si O Si O O Si O Si O O Si Si Si O O O Si O O O Si O Si O O O Si O O O O O O O O Si Si Si Si O Si O O O O Si O O Si O Si O Si O O O Si Si Hf O O Hf Hf O O O O Hf O O O O O Hf O Hf O O O O Hf O O Hf O Hf O Hf O O O O O O Hf O O O O Hf Hf Hf O Hf O O Hf O O O Hf O Hf O O O Hf Hf O O Hf O Hf O O O Hf O Hf O Sn O Sn O O O O O O O O O Sn O O Sn Sn O Sn O Sn O Sn O", "tags": "001010101101101100101000000111100101010101101000101000101111001110101011212122221212212111121121211212122211222212112122112122122122112111121211111111111111111111111111", "positions_angstrom": [[5.346, 7.885, 5.338], [6.791, 5.822, 5.739], [1.777, 9.768, 13.404], [0.037, 2.566, 6.554], [8.775, 7.321, 10.871], [3.437, 4.273, 7.973], [0.356, 5.509, 11.586], [1.665, 0.792, 5.586], [6.041, 9.197, 13.348], [7.16, 1.981, 9.99], [1.586, 2.216, 6.348], [7.309, 4.708, 9.774], [3.203, 6.438, 11.086], [2.336, 8.826, 7.085], [8.085, 0.802, 9.33], [1.803, 1.196, 10.933], [7.77, 0.373, 6.187], [4.191, 5.452, 5.715], [7.883, 3.397, 12.02], [1.474, 7.513, 7.561], [5.809, 1.228, 16.065], [8.383, 5.905, 6.008], [7.542, 0.557, 7.783], [5.347, 9.317, 7.535], [9.937, 8.491, 5.798], [5.214, 8.133, 8.65], [2.143, 9.734, 5.724], [1.829, 8.773, 11.074], [6.187, 8.582, 14.913], [3.924, 8.427, 9.552], [3.23, 9.359, 13.934], [5.153, 6.782, 7.734], [8.458, 3.424, 7.874], [2.765, 3.471, 12.09], [2.932, 2.97, 8.788], [6.949, 8.546, 12.225], [5.375, 6.476, 6.137], [7.929, 9.904, 10.169], [8.534, 5.994, 7.634], [4.493, 9.224, 12.91], [9.028, 3.075, 6.376], [10.318, 10.473, 11.823], [9.938, 4.778, 9.445], [8.937, 9.77, 5.888], [10.43, 2.852, 11.35], [9.098, 7.178, 5.262], [3.725, 9.862, 5.283], [1.899, 6.135, 6.782], [9.704, 1.128, 9.558], [8.52, 4.809, 8.744], [7.575, 8.42, 10.702], [2.922, 4.879, 6.542], [5.168, 9.394, 5.906], [10.449, 7.977, 7.253], [0.797, 9.226, 12.226], [0.84, 8.941, 5.02], [6.459, 7.898, 9.659], [4.092, 1.266, 12.436], [10.467, 7.92, 12.703], [0.165, 1.294, 10.896], [6.382, 10.398, 5.473], [2.355, 1.893, 7.735], [2.672, 7.686, 10.246], [3.845, 2.243, 9.89], [6.929, 3.431, 10.73], [8.192, 1.866, 5.679], [3.143, 2.031, 11.376], [2.261, 3.598, 5.751], [1.656, 7.174, 9.106], [8.988, 4.465, 5.524], [0.434, 4.206, 10.562], [9.706, 6.61, 12.066], [4.102, 3.008, 23.421], [9.734, 6.578, 18.247], [2.813, 4.761, 23.791], [2.61, 7.033, 16.234], [1.437, 4.76, 22.321], [0.314, 10.01, 22.024], [8.094, 6.503, 21.83], [8.089, 10.005, 21.83], [10.201, 2.838, 18.547], [4.099, 10.008, 23.422], [5.986, 3.286, 14.086], [5.568, 6.509, 22.023], [5.253, 8.258, 23.842], [6.867, 4.825, 20.062], [2.841, 10.008, 21.838], [5.422, 5.088, 18.598], [1.645, 4.499, 20.181], [2.564, 10.604, 16.91], [3.636, 2.875, 15.027], [8.059, 8.257, 23.782], [6.696, 1.387, 20.062], [3.657, 1.202, 18.086], [1.436, 8.261, 22.323], [7.035, 6.283, 18.007], [2.808, 1.258, 23.793], [0.358, 10.253, 19.738], [1.376, 8.454, 20.182], [4.104, 6.508, 23.419], [2.31, 3.683, 17.933], [6.688, 4.759, 22.316], [0.185, 4.217, 16.476], [10.499, 8.261, 23.846], [5.255, 4.758, 23.844], [2.811, 8.261, 23.794], [4.823, 6.344, 16.595], [3.176, 8.682, 17.614], [9.347, 10.008, 23.414], [2.844, 6.512, 21.838], [0.317, 3.01, 22.025], [5.563, 10.01, 22.026], [9.382, 4.769, 19.902], [9.349, 3.009, 23.414], [8.55, 2.868, 19.729], [7.599, 10.033, 19.669], [5.25, 1.259, 23.846], [2.791, 2.868, 19.666], [8.057, 1.261, 23.779], [10.498, 1.259, 23.843], [4.841, 4.632, 15.208], [9.254, 8.994, 19.049], [8.06, 4.761, 23.792], [7.004, 8.183, 20.199], [6.68, 1.26, 22.314], [8.091, 3.017, 21.831], [5.711, 1.901, 18.055], [0.32, 6.511, 22.03], [10.502, 4.757, 23.845], [1.603, 1.243, 20.158], [1.434, 1.26, 22.321], [9.349, 6.507, 23.417], [9.001, 0.417, 16.282], [1.187, 1.574, 16.23], [6.683, 8.26, 22.313], [8.783, 5.907, 13.187], [0.46, 4.826, 18.511], [4.427, 6.492, 19.482], [4.734, 5.697, 13.528], [2.842, 3.006, 21.839], [8.199, 6.446, 19.668], [5.565, 3.01, 22.025], [9.503, 2.345, 16.613], [3.22, 7.96, 14.668], [9.998, 8.337, 17.263], [6.614, 10.315, 17.934], [6.706, 7.022, 16.162], [0.822, 9.979, 17.823], [4.724, 3.271, 19.423], [6.527, 10.71, 13.806], [6.912, 5.368, 15.178], [1.867, 6.349, 18.081], [8.178, 8.38, 16.381], [3.578, 10.522, 15.072], [2.755, 5.172, 15.488], [9.225, 0.898, 19.942], [7.197, 10.257, 15.944], [1.723, 3.732, 9.677], [7.733, 2.593, 17.882], [4.054, 4.94, 11.914], [4.962, 1.57, 14.202], [5.426, 3.809, 11.153], [1.959, 3.411, 15.995], [5.389, 3.731, 17.07], [2.849, 7.522, 19.316], [0.824, 7.887, 15.95], [7.857, 4.227, 13.771], [8.812, 3.014, 14.946]]}, "run_times": ["melt and quench of 2 cells with the learned potential PET-MAD, 64 runs (168 atoms): 2,210 to 6,397 s each on 4 vCPUs (AMD EPYC, Intel Xeon).", "r²SCAN relaxation, 126 runs (168 atoms): 108 to 1,826 s each on 16 vCPUs (AMD EPYC, Intel Xeon).", "HSE06 single point, 4 runs (168 atoms): 455 to 894 s each on 16 vCPUs (AMD EPYC, Intel Xeon)."]}